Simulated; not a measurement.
{"step": "TiI2* + H* → TiI* + HI*", "face": "Ti₅Si₃(0001)", "about": "Part of a network of reactions for the thermal atomic layer deposition of Ti5Si3 on itself. The slab was cut from the crystal at rev-vdW-DF2's lattice (a = 7.444, c = 5.105 Å), and is 7.7 Å thick, with its lowest 53% of atoms held and Si and Ti outermost. In rev-vdW-DF2 it had the lowest surface energy of 13 endings of 3 low-index faces that aren't polar, each in its smallest cell, at chemical potentials midway between those of the film's equilibria with its two neighbouring solids. It's a magnet in rev-vdW-DF2, with up to 0.3 μB on an atom, and the learned potentials that proposed its structures take no spin. In rev-vdW-DF2's tests of this slab with Cl, CO and an adatom, a finer k-mesh than the energies' moved an energy of adsorption by up to 0.005 eV (0.2%), and more held layers by 0.08 eV (3.8%), where the percentages are of those energies' mean size. The moments lie in the slab's held underside, and the calculated crystal has none. They vary by a few μB a cell with the method and the k-mesh, at little cost in energy. r²SCAN+rVV10 would make the clean slab a stronger magnet, and 10 meV an atom lower than without spin, but that state isn't used.", "method": "Plane-wave PAW DFT in our DFT code. rev-vdW-DF2 made the structures and vibrations, from starts that learned potentials proposed, and r²SCAN+rVV10, optB88-vdW and RPBE are single points on those structures. optB88-vdW is close kin to rev-vdW-DF2, so their agreement shows little, and RPBE has no dispersion, so it binds large fragments too weakly. A star marks what is adsorbed. Each fragment is alone in its cell on a clean face, where a film that grows is crowded and rough. Energies are electronic, with no zero-point energy unless they say so. The slab is Ti54Si36, with its lowest 48 atoms held, in a cell of 1.44 nm² by 22.5 Å, with a dipole correction. Its k-mesh is 2×2 shifted for structures and 3×3 shifted for energies, which are extrapolated from a Gaussian smearing of 0.2 eV. Each energy had a search for lower electronic states. rev-vdW-DF2's also tested for a magnet, and the other methods have spin only where it found one. Reactants and products are each at their lowest found, and apart, from runs that aren't among those timed here.", "search": "The learned potential PET-MAD began 36 scans and 80 guesses with the bonds half made, and refined the lowest.", "known_errors": ["Against 9 binding energies of H, O and small molecules on Ru, Rh and Ir, derived from measurements, the mean absolute error was 0.33 eV (29% of the mean size) in rev-vdW-DF2, 0.49 (43%) in r²SCAN+rVV10, 0.33 (29%) in optB88-vdW and 0.29 (25%) in RPBE. In rev-vdW-DF2, all of them were too strong. RPBE's error is mostly that of NH₃ and two alkanes, which it binds too weakly or not at all. In rev-vdW-DF2, 7 differences between them of over 0.2 eV (0.61 on average) were 25% off, and 100% had the right sign. So rev-vdW-DF2 missed our pass mark (0.2 eV and 25%, with differences under 50% off and 85% right in sign). Trends between faces are barely tested. No measured case had a halogen, a precursor or a large ligand, or was on Mo or a compound.", "In all 26 whole reactions that were checked against tabulated enthalpies (of metal halides, carbonyls and RuO₄), all four methods put the way from the gaseous precursor to the film too far uphill, by a mean 1.6 to 1.9 eV a molecule (47% to 57% of the mean size). Their spread doesn't show this error, and how it's shared among the steps is unknown.", "A random 162 steps were searched again on PET-MAD alone, about three times as hard and from another seed. In rev-vdW-DF2 its top was over 0.1 eV lower (about 14% of a typical barrier) in 24, and that much higher in 11. Only 10 of the lower ones were converged saddles that lead to the products, and those were at most 0.5 eV lower.", "As a test of the program alone, VASP made r²SCAN+rVV10 single points on the same structures for 1099 steps of smaller fragments without spin. Its barriers differed from our DFT code's by a mean 0.004 eV (0.6% of their mean size), and by at most 0.03."], "outcome": "Its barrier is unknown, which doesn't show that the step is slow. The search with the potential found no path from these reactants to these products.", "reaction_energy_eV": {"rev-vdW-DF2": 2.89, "r²SCAN+rVV10": 3.12, "optB88-vdW": 2.94, "RPBE": 2.87, "range": "0.25 eV, 8% of their mean size (0.23 eV without RPBE)", "signs": "agree"}, "doubts": ["Some of these results are doubtful; see the notes after them."], "notes_on_the_results": {"doubts": ["TiI2* has no spin in r²SCAN+rVV10, which would make the slab a stronger magnet. Its energy includes rev-vdW-DF2's change with spin less the clean slab's, of -0.06 eV.", "H* has no spin in r²SCAN+rVV10, which would make the slab a stronger magnet. Its energy includes rev-vdW-DF2's change with spin less the clean slab's, of -0.03 eV.", "H* had the program's warning on its electronic state: changed order, unconfirmed state.", "TiI* has no spin in r²SCAN+rVV10, which would make the slab a stronger magnet. Its energy includes rev-vdW-DF2's change with spin less the clean slab's, of -0.07 eV.", "HI* has no spin in r²SCAN+rVV10, which would make the slab a stronger magnet. Its energy includes rev-vdW-DF2's change with spin less the clean slab's, of -0.01 eV.", "HI* had the program's warning on its electronic state: unconfirmed state."]}, "run_times": ["a search for a fragment's poses with the learned potential PET-MAD (93 atoms): 503 s on 16 vCPUs (AMD EPYC).", "a search for a step's saddles with the learned potential PET-MAD (94 atoms): 1,616 s on 16 vCPUs (AMD EPYC)."]}